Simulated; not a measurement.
{"material": "amorphous ZrO₂ on monolayer MoS₂", "family": "amorphous insulators on monolayer channels", "design": {"channel": "MoS2", "host": "Zr", "guest": null, "share": 0.4, "nitrogen": 0}, "what": "one periodic stack of partly crystallised ZrO₂ and monolayer MoS₂, with two interfaces", "formula": "Mo12Zr37H8O78S24", "method": "A stack is periodic, with one perfect trigonal prismatic sheet of 12 formula units between the two faces of a film of the insulator. The film was melted and quenched alone by the learned potential PET-MAD, with every mass set to 25 u, and four hydrogens on each face, which extra anions balance (two H₂O in an oxide). Restraints kept it within 21 Å, the anions apart, and each hydrogen on an anion near its face. That potential, with D3's dispersion, laid the sheet on the film and set the stack's height. Then r²SCAN+rVV10 relaxed its atoms for up to about eight steps at Γ, and r²SCAN at one other k-point lined up the sheet and the film's middle by the potentials at their atoms. The insulator's edges are medians over 6 cells of the glass alone, which PET-MAD quenched and r²SCAN relaxed. They are from PBE0 with 1/ε∞ of exact exchange, in one snapshot of PET-MAD's zero-point and 300 K vibrations. The sheet is cut from the 2H crystal, as r²SCAN+rVV10 relaxes that. Its edges are the free sheet's in HSE06, each moved as spin–orbit coupling moves r²SCAN's. The code is our DFT code, but for the crystal, the spin–orbit shifts and the glass's ε∞, which are VASP's.", "check_against_measurements": {"summary": "This method failed its check, against 20 barriers for holes by photoemission on MoS₂ and WS₂ of one or more layers. A change of insulator was 1.31 eV off (root mean square), where 0.5 was allowed and predicting no change gives 1.28. The values were 1.0 eV off, and the worst, one each of TiO₂ and ZnO, 2.5 eV. Three changes of channel on silica were 0.95 eV off, against 0.57. Six conduction edges by internal photoemission were from 0.4 eV too low to 1.4 eV too high. These figures are from before hydrogen was tethered to the anions in the melt. The channel's gap, which the barrier for electrons subtracts, is unchecked, as are the density, the permittivity and the bonds.", "properties": {}}, "caveats": ["The barriers rest on the dipoles of the film's faces, which the potential and the assumed amount of hydrogen set, and the standard errors leave that out. The potential feels no long-range field, and nothing keeps a film unpolarised. So a stack's barriers are for the film's middle, between faces whose own can differ by 2 eV. An insulator that is grown on a sheet may meet it quite differently, and its screening of the sheet's gap isn't included.", "A stack has a gap if r²SCAN gives it over 0.3 eV at its one k-point. The others are averaged in, and the mean is unsound if they are the majority.", "By our own rule, a cell is partly crystallised if its cations' strongest Bragg peak is over half a perfect crystal's. Glassy ones have 0.15 to 0.4 of it, and some lie between.", "The hybrid's gaps of these glasses can miss those of real films by about 2 eV either way. Silica's is 9.9 eV against a measured 8.9 (Afanas'ev and Stesmans, 2000).", "The quick quench leaves defects in some films, such as molecules of water, or silicon with under four anions."], "against_photoemission": "In this design's mean, the barrier for holes is 1.17 eV below one group's measured value. In this design's estimate for four sheets, against channels of more than one layer, the barrier for holes is 0.57 eV above one group's measured value. Those two groups' measurements conflict by about 1.7 eV, once the calculated change with thickness is allowed for.", "this_stack": {"electron_barrier_ev": 1.687, "hole_barrier_ev": 1.673, "r2scan_gap_at_one_k_point_ev": 2.112}, "mean_of_all_stacks": {"electron_barrier_ev": 1.768, "hole_barrier_ev": 1.591, "percent_with_a_gap": 100.0}, "partly_crystallised": true, "strongest_bragg_peak_of_the_cations": 0.826, "closest_pair_across_without_hydrogen": {"atoms": "S–O", "angstrom": 2.97}, "hydrogens_on_no_anion": 0, "quench_ps": 13.8, "structure_from_learned_potential": {"lattice_angstrom": [[11.0, 0.0, 0.0], [-5.5, 9.526, 0.0], [0.0, 0.0, 23.811]], "sites_fractional": [["Mo", 0.1764, 0.6789, 0.0667], ["S", 0.8419, 0.3457, 0.001], ["S", 0.8428, 0.3451, 0.1315], ["Mo", 0.3431, 0.0116, 0.0668], ["S", 0.0105, 0.679, 0.0019], ["S", 0.0091, 0.6791, 0.1321], ["Mo", 0.1749, 0.1803, 0.066], ["S", 0.8422, 0.8468, 0.0013], ["S", 0.8413, 0.8465, 0.1318], ["Mo", 0.3418, 0.5133, 0.0652], ["S", 0.0081, 0.1787, 0.0004], ["S", 0.0087, 0.18, 0.131], ["Mo", 0.5086, 0.8459, 0.0662], ["S", 0.1749, 0.5131, 0.0004], ["S", 0.1757, 0.5113, 0.1312], ["Mo", 0.5077, 0.3449, 0.0664], ["S", 0.176, 0.012, 0.0024], ["S", 0.1742, 0.0125, 0.1312], ["Mo", 0.6752, 0.6798, 0.0662], ["S", 0.3423, 0.3458, 0.0003], ["S", 0.3417, 0.3486, 0.1304], ["Mo", 0.8417, 0.0129, 0.0663], ["S", 0.5096, 0.6805, 0.0006], ["S", 0.5078, 0.6789, 0.1311], ["Mo", 0.6758, 0.1786, 0.0663], ["S", 0.3421, 0.8455, 0.0011], ["S", 0.3428, 0.8457, 0.1321], ["Mo", 0.843, 0.512, 0.0666], ["S", 0.5087, 0.1783, 0.0013], ["S", 0.5097, 0.1795, 0.1317], ["Mo", 0.0075, 0.8445, 0.0666], ["S", 0.675, 0.5115, 0.0019], ["S", 0.675, 0.5125, 0.1315], ["Mo", 0.0091, 0.3457, 0.0657], ["S", 0.6752, 0.0125, 0.0009], ["S", 0.6754, 0.0125, 0.1316], ["Zr", 0.0203, 0.4298, 0.4477], ["Zr", 0.1407, 0.7908, 0.3491], ["O", 0.7468, 0.7287, 0.466], ["Zr", 0.3365, 0.4948, 0.5138], ["O", 0.9214, 0.2037, 0.6069], ["O", 0.4923, 0.6786, 0.4781], ["O", 0.3575, 0.9942, 0.7565], ["O", 0.3531, 0.7117, 0.8434], ["O", 0.9128, 0.4156, 0.6539], ["O", 0.127, 0.5994, 0.3919], ["O", 0.3147, 0.7985, 0.6336], ["Zr", 0.9555, 0.7651, 0.8287], ["O", 0.7837, 0.9965, 0.4881], ["O", 0.0205, 0.7039, 0.6809], ["Zr", 0.8959, 0.1687, 0.3251], ["O", 0.9898, 0.7772, 0.4799], ["O", 0.1429, 0.933, 0.2937], ["Zr", 0.1922, 0.5797, 0.7966], ["O", 0.4665, 0.3185, 0.6681], ["O", 0.3589, 0.4299, 0.4353], ["Zr", 0.0028, 0.0241, 0.7414], ["Zr", 0.5688, 0.5969, 0.4117], ["O", 0.0127, 0.4253, 0.7489], ["Zr", 0.2258, 0.5292, 0.337], ["O", 0.8566, 0.6834, 0.8993], ["O", 0.2049, 0.2772, 0.6708], ["Zr", 0.7032, 0.1228, 0.4648], ["O", 0.6653, 0.3925, 0.5734], ["O", 0.3927, 0.3567, 0.5614], ["O", 0.3735, 0.0496, 0.6566], ["O", 0.6043, 0.4761, 0.4789], ["O", 0.8554, 0.8694, 0.7932], ["O", 0.7107, 0.3517, 0.7364], ["Zr", 0.1555, 0.6689, 0.571], ["O", 0.9977, 0.0741, 0.3665], ["Zr", 0.9689, 0.1236, 0.5359], ["Zr", 0.2775, 0.0741, 0.8155], ["O", 0.0993, 0.3491, 0.383], ["Zr", 0.162, 0.1204, 0.2862], ["Zr", 0.4541, 0.9856, 0.5874], ["O", 0.1046, 0.9576, 0.8737], ["O", 0.0469, 0.6426, 0.8034], ["O", 0.6914, 0.8066, 0.3787], ["O", 0.6115, 0.1543, 0.5348], ["O", 0.1602, 0.6416, 0.2856], ["O", 0.2877, 0.1811, 0.3565], ["Zr", 0.6564, 0.7904, 0.5345], ["O", 0.1125, 0.9133, 0.7705], ["O", 0.8363, 0.8709, 0.6883], ["O", 0.109, 0.9893, 0.6714], ["O", 0.8075, 0.618, 0.7769], ["O", 0.9428, 0.5354, 0.5519], ["O", 0.1562, 0.3855, 0.8449], ["Zr", 0.6873, 0.6869, 0.7402], ["Zr", 0.9139, 0.789, 0.6296], ["Zr", 0.2134, 0.8707, 0.6962], ["O", 0.3877, 0.0064, 0.8615], ["Zr", 0.7471, 0.9962, 0.6532], ["O", 0.363, 0.1011, 0.558], ["Zr", 0.806, 0.3179, 0.5857], ["O", 0.8427, 0.9328, 0.5877], ["O", 0.1959, 0.5305, 0.6246], ["O", 0.7511, 0.6726, 0.5701], ["O", 0.1729, 0.1894, 0.7855], ["Zr", 0.543, 0.8733, 0.3558], ["O", 0.8703, 0.3559, 0.3076], ["Zr", 0.0574, 0.3483, 0.6787], ["O", 0.2173, 0.9166, 0.4178], ["Zr", 0.8222, 0.5916, 0.4996], ["O", 0.8585, 0.4751, 0.44], ["O", 0.4257, 0.6509, 0.3552], ["O", 0.1239, 0.0894, 0.5637], ["O", 0.5971, 0.9139, 0.5808], ["Zr", 0.3828, 0.3807, 0.7378], ["O", 0.3007, 0.8512, 0.5288], ["O", 0.5858, 0.2322, 0.435], ["O", 0.258, 0.3891, 0.2901], ["O", 0.2646, 0.4952, 0.7323], ["O", 0.9463, 0.7561, 0.3661], ["O", 0.4962, 0.5607, 0.6821], ["Zr", 0.4408, 0.9059, 0.8083], ["O", 0.7027, 0.0186, 0.3128], ["Zr", 0.7155, 0.3624, 0.3678], ["O", 0.7503, 0.6046, 0.6716], ["O", 0.1294, 0.2998, 0.493], ["O", 0.5805, 0.828, 0.6936], ["O", 0.2977, 0.7455, 0.7385], ["O", 0.8318, 0.2392, 0.4025], ["O", 0.9164, 0.1365, 0.7096], ["Zr", 0.5544, 0.1692, 0.7207], ["Zr", 0.3788, 0.6627, 0.6746], ["Zr", 0.1737, 0.9528, 0.5046], ["O", 0.6476, 0.4983, 0.3653], ["O", 0.0026, 0.156, 0.2625], ["Zr", 0.5712, 0.4999, 0.6148], ["O", 0.6105, 0.0552, 0.7693], ["O", 0.086, 0.8211, 0.582], ["O", 0.6502, 0.1311, 0.6469], ["O", 0.884, 0.2778, 0.5113], ["Zr", 0.1832, 0.2183, 0.4208], ["O", 0.1855, 0.5566, 0.5063], ["O", 0.538, 0.9711, 0.4242], ["O", 0.0454, 0.0329, 0.4649], ["Zr", 0.8969, 0.8708, 0.411], ["Zr", 0.4071, 0.0869, 0.3847], ["Zr", 0.2734, 0.1658, 0.6243], ["O", 0.436, 0.2464, 0.7769], ["O", 0.3243, 0.1599, 0.4608], ["O", 0.523, 0.5457, 0.7838], ["Zr", 0.5064, 0.2745, 0.5091], ["O", 0.372, 0.9021, 0.3379], ["O", 0.321, 0.1996, 0.2324], ["Zr", 0.8944, 0.518, 0.7292], ["O", 0.5573, 0.2062, 0.3292], ["O", 0.4873, 0.6239, 0.5809], ["H", 0.3486, 0.4152, 0.2744], ["H", 0.3888, 0.1688, 0.2348], ["H", 0.1761, 0.6653, 0.2464], ["H", 0.8798, 0.3905, 0.2697], ["H", 0.1522, 0.3024, 0.8248], ["H", 0.1847, 0.3866, 0.8833], ["H", 0.1086, 0.9646, 0.9142], ["H", 0.768, 0.6024, 0.9079]]}, "structure_after_r2scan": {"lattice_angstrom": [[11.0, 0.0, 0.0], [-5.5, 9.526, 0.0], [0.0, 0.0, 23.811]], "sites_fractional": [["Mo", 0.1747, 0.7065, 0.0735], ["S", 0.8405, 0.3729, 0.0071], ["S", 0.8415, 0.3726, 0.1385], ["Mo", 0.3409, 0.039, 0.0737], ["S", 0.0089, 0.7058, 0.0078], ["S", 0.0073, 0.7058, 0.139], ["Mo", 0.1737, 0.2065, 0.0728], ["S", 0.8405, 0.8722, 0.0072], ["S", 0.8407, 0.873, 0.1387], ["Mo", 0.3412, 0.5398, 0.0725], ["S", 0.0074, 0.2059, 0.0067], ["S", 0.0072, 0.207, 0.1377], ["Mo", 0.5077, 0.873, 0.0732], ["S", 0.1746, 0.5405, 0.0071], ["S", 0.1744, 0.5386, 0.1385], ["Mo", 0.5067, 0.3719, 0.0733], ["S", 0.1744, 0.0389, 0.008], ["S", 0.1715, 0.0382, 0.1383], ["Mo", 0.6742, 0.7063, 0.073], ["S", 0.3408, 0.3726, 0.007], ["S", 0.3402, 0.3736, 0.1382], ["Mo", 0.841, 0.0394, 0.0727], ["S", 0.5082, 0.707, 0.0073], ["S", 0.5073, 0.7057, 0.1386], ["Mo", 0.6743, 0.2059, 0.0728], ["S", 0.3409, 0.873, 0.0077], ["S", 0.3414, 0.8727, 0.1394], ["Mo", 0.8413, 0.5394, 0.073], ["S", 0.5067, 0.2052, 0.0077], ["S", 0.5085, 0.206, 0.1386], ["Mo", 0.0063, 0.8714, 0.0729], ["S", 0.6733, 0.5384, 0.008], ["S", 0.6741, 0.5392, 0.1387], ["Mo", 0.0076, 0.3729, 0.0723], ["S", 0.6739, 0.0391, 0.0072], ["S", 0.675, 0.0398, 0.1387], ["Zr", 0.021, 0.4187, 0.4447], ["Zr", 0.1467, 0.7781, 0.3487], ["O", 0.7491, 0.721, 0.4629], ["Zr", 0.3381, 0.4864, 0.5102], ["O", 0.9188, 0.194, 0.6046], ["O", 0.4945, 0.6722, 0.475], ["O", 0.3508, 0.9841, 0.7548], ["O", 0.3464, 0.702, 0.8414], ["O", 0.9074, 0.4047, 0.6527], ["O", 0.1298, 0.5892, 0.3909], ["O", 0.3139, 0.7889, 0.632], ["Zr", 0.9491, 0.7551, 0.8276], ["O", 0.7828, 0.9894, 0.4868], ["O", 0.0159, 0.6935, 0.6794], ["Zr", 0.9079, 0.1687, 0.3215], ["O", 0.9913, 0.7689, 0.4801], ["O", 0.1418, 0.9104, 0.2885], ["Zr", 0.186, 0.5697, 0.7948], ["O", 0.4639, 0.3072, 0.666], ["O", 0.355, 0.427, 0.4287], ["Zr", 0.9981, 0.0133, 0.7401], ["Zr", 0.5707, 0.5934, 0.408], ["O", 0.007, 0.4141, 0.748], ["Zr", 0.2379, 0.5214, 0.3366], ["O", 0.8536, 0.6784, 0.8997], ["O", 0.2021, 0.2682, 0.6682], ["Zr", 0.706, 0.1179, 0.4626], ["O", 0.6622, 0.3818, 0.5717], ["O", 0.3891, 0.3454, 0.5593], ["O", 0.3709, 0.039, 0.6544], ["O", 0.5986, 0.4681, 0.4779], ["O", 0.8488, 0.8599, 0.7915], ["O", 0.7063, 0.3403, 0.7356], ["Zr", 0.1538, 0.6587, 0.5693], ["O", 0.0043, 0.0643, 0.3622], ["Zr", 0.9689, 0.1151, 0.5337], ["Zr", 0.273, 0.0652, 0.8145], ["O", 0.0985, 0.3363, 0.3788], ["Zr", 0.1588, 0.0943, 0.2839], ["Zr", 0.4529, 0.9753, 0.5855], ["O", 0.0995, 0.9498, 0.8726], ["O", 0.0403, 0.6324, 0.8021], ["O", 0.6996, 0.8056, 0.3758], ["O", 0.611, 0.1434, 0.5326], ["O", 0.1747, 0.6368, 0.2857], ["O", 0.2853, 0.1643, 0.3536], ["Zr", 0.657, 0.7816, 0.5319], ["O", 0.1055, 0.9029, 0.7697], ["O", 0.835, 0.8611, 0.6863], ["O", 0.1072, 0.9811, 0.67], ["O", 0.8035, 0.6105, 0.775], ["O", 0.9402, 0.5285, 0.5512], ["O", 0.164, 0.3824, 0.844], ["Zr", 0.6819, 0.6783, 0.7375], ["Zr", 0.9121, 0.78, 0.6271], ["Zr", 0.2089, 0.861, 0.6938], ["O", 0.3847, 0.9992, 0.8595], ["Zr", 0.7447, 0.9856, 0.6513], ["O", 0.3628, 0.0916, 0.5557], ["Zr", 0.8039, 0.3079, 0.5841], ["O", 0.8433, 0.9238, 0.5856], ["O", 0.1909, 0.5214, 0.6241], ["O", 0.7503, 0.6635, 0.5676], ["O", 0.1682, 0.1804, 0.7833], ["Zr", 0.5522, 0.8715, 0.3515], ["O", 0.8768, 0.3536, 0.3052], ["Zr", 0.053, 0.3381, 0.6776], ["O", 0.221, 0.9093, 0.4165], ["Zr", 0.8207, 0.5823, 0.4969], ["O", 0.8596, 0.4669, 0.4384], ["O", 0.4381, 0.6507, 0.3531], ["O", 0.1232, 0.0805, 0.5613], ["O", 0.596, 0.9022, 0.5796], ["Zr", 0.3771, 0.3696, 0.7353], ["O", 0.3, 0.8411, 0.527], ["O", 0.5901, 0.2277, 0.4331], ["O", 0.2694, 0.404, 0.2833], ["O", 0.259, 0.4845, 0.7308], ["O", 0.9527, 0.7452, 0.3657], ["O", 0.489, 0.5479, 0.6791], ["Zr", 0.4365, 0.8968, 0.8066], ["O", 0.7131, 0.0207, 0.3101], ["Zr", 0.7199, 0.3577, 0.3649], ["O", 0.7452, 0.5949, 0.6695], ["O", 0.1295, 0.2904, 0.4894], ["O", 0.5791, 0.8156, 0.6929], ["O", 0.2926, 0.7351, 0.7368], ["O", 0.8359, 0.234, 0.4], ["O", 0.912, 0.1259, 0.7075], ["Zr", 0.5488, 0.1596, 0.7184], ["Zr", 0.3741, 0.6523, 0.6736], ["Zr", 0.1748, 0.9454, 0.5031], ["O", 0.6535, 0.4945, 0.3644], ["O", 0.011, 0.1457, 0.2599], ["Zr", 0.569, 0.4903, 0.6124], ["O", 0.604, 0.0439, 0.7661], ["O", 0.0898, 0.8158, 0.5821], ["O", 0.6469, 0.1204, 0.6449], ["O", 0.8852, 0.2717, 0.5092], ["Zr", 0.1841, 0.208, 0.4175], ["O", 0.1855, 0.5456, 0.5055], ["O", 0.5438, 0.9687, 0.4197], ["O", 0.0449, 0.024, 0.4622], ["Zr", 0.9013, 0.8621, 0.408], ["Zr", 0.4126, 0.0787, 0.3831], ["Zr", 0.2723, 0.1569, 0.6222], ["O", 0.431, 0.2366, 0.7748], ["O", 0.3258, 0.155, 0.4584], ["O", 0.5179, 0.5355, 0.7809], ["Zr", 0.5061, 0.2657, 0.5072], ["O", 0.3774, 0.8977, 0.3358], ["O", 0.332, 0.2053, 0.2375], ["Zr", 0.8883, 0.5076, 0.728], ["O", 0.5587, 0.2029, 0.3271], ["O", 0.4863, 0.6131, 0.577], ["H", 0.3327, 0.3831, 0.2627], ["H", 0.4137, 0.1982, 0.2466], ["H", 0.2098, 0.6727, 0.2487], ["H", 0.8937, 0.396, 0.2685], ["H", 0.1531, 0.297, 0.8237], ["H", 0.2225, 0.3984, 0.8765], ["H", 0.0996, 0.9577, 0.9129], ["H", 0.7647, 0.5968, 0.9079]]}, "definitions": "The barrier for holes is the channel's valence edge less the insulator's, and that for electrons is the insulator's conduction edge less the channel's. By our own rule, the glass's valence edge passes over one filled level for every 20 anions, which in oxides usually puts it 0.2 to 0.7 eV under the highest, and with nitrogen can put it further. Its conduction edge passes over up to as many empty levels that are spread over fewer than ten atoms.", "run_times": ["r²SCAN and HSE06 on the channel in our DFT code, 2 runs (3 to 12 atoms): 8 to 30 s each on 16 vCPUs (AMD EPYC, Intel Xeon).", "melt, quench and vibrations of the glass with PET-MAD, 6 runs (99 atoms): 888 to 1,535 s each on 4 vCPUs (AMD EPYC, Intel Xeon).", "r²SCAN relaxation of the glass in our DFT code, 6 runs (99 atoms): 70 to 394 s each on 16 vCPUs (AMD EPYC, Intel Xeon).", "levels of the glass in our DFT code, once with HSE06 and twice with dielectric-dependent PBE0, 6 runs (99 atoms): 195 to 486 s each on 16 vCPUs (AMD EPYC, Intel Xeon).", "melt and quench of the film with PET-MAD, 16 runs (123 atoms): 1,994 to 2,267 s each on 4 vCPUs (AMD EPYC).", "relaxation of the sheet on the film with PET-MAD and D3, 16 runs (159 atoms): 341 to 618 s each on 4 vCPUs (AMD EPYC).", "r²SCAN+rVV10 relaxation of the stack in our DFT code, 16 runs (159 atoms): 67 to 252 s each on 16 vCPUs (AMD EPYC, Intel Xeon)."]}